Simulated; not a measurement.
{"formula": "Y2InGa", "space_group": "P4/mmm", "property": "electric field gradients and quadrupole couplings", "method": {"name": "r²SCAN", "program": "dft", "known_error": "In our tests on 74 crystals, 83 quadrupole couplings of various elements lay typically 10% from the measured ones, and within 25% four times in five, though small ones can be far off."}, "notes": ["The gradients are for atoms at rest. Vzz is the tensor's principal value of largest size. A coupling is the size of eQVzz/h, for the isotope's tabulated quadrupole moment Q (Stone, IAEA, INDC(NDS)-0833, 2021).", "Spin–orbit coupling is left out, which can move the gradients at and beside In. In our tests it moved some heavy elements' by next to nothing, and Bi's in Bi₂Se₃ by over half."], "caution": "Some of these results are doubtful; see the notes after them.", "structure": {"cell": {"a": 3.461, "c": 8.186}, "sites": [["Y", "2g", 0, 0, 0.2672], ["In", "1c", 0.5, 0.5, 0], ["Ga", "1d", 0.5, 0.5, 0.5]], "relaxed_in": "r²SCAN", "starting_structure": "a calculated one from the Alexandria database"}, "values": {"sites": {"Y": {"Vzz_1e21_V_per_m2": 0.13, "asymmetry": 0.0}, "In": {"Vzz_1e21_V_per_m2": -8.16, "asymmetry": 0.0, "isotope": "115In", "quadrupole_coupling_size_MHz": 152, "highest_NQR_line_MHz": 25.4}, "Ga": {"Vzz_1e21_V_per_m2": -5.71, "asymmetry": 0.0, "Vzz_axis": "along c", "isotope": "69Ga", "quadrupole_coupling_size_MHz": 23.6, "highest_NQR_line_MHz": 11.8}}}, "ground_state": {"method": "r²SCAN", "program": "dft", "energy_above_hull_meV_per_atom": 75, "magnetic_order": "none"}, "notes_on_the_results": {"notes": ["By Löwdin's projections, Ga's p orbital along the axis of Vzz holds 0.89 electrons, and the two across it 0.74 each on average. These counts move charge from anions to cations, so they compare only between sites with like neighbours, and to about 0.03 electron. In our tests an imbalance of under 0.2 electron followed the gradient poorly.", "At Y and In, a coarser mesh of k-points may change the gradient by up to a quarter, or by 0.04 × 10²¹ V/m² where it is small."]}, "run_times": {"this_property": ["r²SCAN single point with electric field gradients (4 atoms, 10,368 k-points): 18 s on 16 vCPUs (AMD EPYC).", "r²SCAN single point with electric field gradients (4 atoms, 4,046 k-points): 21 s on 4 vCPUs (AMD EPYC).", "r²SCAN single point (4 atoms, 2,250 k-points): 18 s on 4 vCPUs (AMD EPYC).", "Together these used 7.4 vCPU-minutes."]}}